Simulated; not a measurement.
{"formula": "FrEuSiS4", "space_group": "P2_12_12_1", "property": "magnetic ordering temperature, exchange couplings and magnons", "method": {"name": "r²SCAN+U (U = 5.4 eV on Eu) linear response, with a classical Monte Carlo", "program": "The DFT code and UppASD 6.0.2", "known_error": "Our tests had too few crystals with such spins to give its error."}, "notes": ["These values belong to the calculated collinear order, which may well not be the real one, and another order would have others.", "The spins are turned slightly, with all the electrons free to relax, and the energy is mapped on E = −Σ J e·e over pairs of unit vectors, so a positive J favours parallel spins.", "The response is on a k-mesh of 36 points, with 292 empty bands and a smearing of 0.05 eV.", "The Curie–Weiss temperature is much rougher than an ordering temperature, and can have the wrong sign where couplings compete.", "With the same couplings, quantum spins S would have mean-field and Curie–Weiss temperatures (S + 1)/S times as large as these classical ones.", "The model leaves out the spins' dipolar energy, which matters where they order at a few kelvin.", "With a U the couplings and magnons may still be too strong. Classical spins order too low, which can hide that in the temperature.", "The values leave out spin–orbit coupling.", "The remaining notes are on the crystal's structure and ground state.", "Nearly all the compounds of Fr from which the hull is built are copies of like elements' compounds, so a missing competing phase is likelier than usual.", "r²SCAN puts Eu's filled 4f levels too high, which narrows the gap of a compound of divalent Eu or closes it, and its volume can be 5% too small. It also binds trivalent Eu too weakly, by about 0.6 eV for each Eu atom beyond its usual error, in our test against measurement.", "Beside the open 4f shell of trivalent Ce, Eu or Yb, the gap in r²SCAN+rVV10 usually opens at the 4f levels, and was 4 to 8 times too narrow in our tests on five oxides.", "r²SCAN+rVV10 can choose the wrong magnetic order, or give one to a crystal that really has none."], "caution": "Some of these results are doubtful; see the notes after them.", "structure": {"cell": {"a": 6.458, "b": 6.793, "c": 17.876}, "sites": [["Fr", "4a", 0.0022, 0.011, 0.4679], ["Eu", "4a", 0.2117, 0.0278, 0.7262], ["Si", "4a", 0.2158, 0.5208, 0.3343], ["S", "4a", 0.0438, 0.0177, 0.0946], ["S", "4a", 0.0668, 0.2506, 0.8552], ["S", "4a", 0.1134, 0.5716, 0.223], ["S", "4a", 0.1117, 0.7445, 0.8448]], "relaxed_in": "r²SCAN+rVV10", "starting_structure": "a guess, made by putting other elements into another crystal's structure, with its cell estimated from like compounds, by learned potentials and a fit to DFT's volumes"}, "values": {"curie_temperature_K": null}, "ground_state": {"method": "r²SCAN+rVV10", "program": "dft", "energy_above_hull_meV_per_atom": 0, "magnetic_order": "ferromagnetic", "kind_of_order_is_decided_in_this_method": false}, "notes_on_the_results": {"notes": ["None of the figures below is given as a value, since its Eu has the moment of the trivalent ion, whose real orbital moment cancels its spin, so that the real crystal may lack the model's spins on Eu.", "In this calculation it is an insulator, with a gap of 0.38 eV. That is judged on a k-mesh, between whose points so narrow a gap may close. Its spins are Eu 5.99 μB, with what they induce around them.", "The chief couplings in meV, each with the first atom's number of such neighbours: Eu–Eu +0.76 (2 at 4.44 Å), −0.24 (2 at 5.11 Å), +0.38 (2 at 6.46 Å), −0.45 (2 at 6.79 Å).", "All of one atom's couplings add up to: Eu +0.90 meV. The model fades them out between 7 and 14 Å, and each sum is of the faded ones, though the chief couplings are given whole.", "Cooled in UppASD, the model ends in a spiral or canted state, 0.47 meV per spin below this order. That gain is 51.2% of the cooled state's energy. In that state the Eu–Eu pairs at 4.44 Å that are parallel in this order have a mean cosine of +0.31, and the Eu–Eu pairs at 6.79 Å that are parallel in this order have a mean cosine of −0.81.", "In a classical Monte Carlo (UppASD) the cooled state orders at 3.0 K, against 7.1 K in mean field. That state isn't the collinear order that was calculated. Couplings from small turns may not hold so far from the calculated order, so they suggest only that turning some spins would lower it. In one direction its order has next to no stiffness, since its layers or chains are hardly coupled or since couplings cancel, and a lone layer or chain of such spins never quite orders. So the Monte Carlo's figure is only an estimate: the temperature at which the order spreads across the finite sample that was simulated, or across one of its layers. Whether and where the real crystal orders would depend on its anisotropy and on quantum fluctuations, which are left out. The Curie–Weiss temperature is +3.5 K for these classical spins.", "In our tests this response put near neighbours' couplings up to about 4 meV too far in favour of the order that it started from. With couplings as weak as these, that can decide whether the order is stable, and raise its temperature and its magnons' energies and speeds.", "The remaining notes are on the crystal's structure and ground state.", "Its Eu has a moment of about 6 μB, which marks it as trivalent, or nearly so. The real trivalent ion has no moment in its ground state, since its orbital moment, which is left out here, cancels its spin. r²SCAN+rVV10 also puts its one empty majority-spin 4f level at or just above the Fermi level, which closes any real gap or makes it far too narrow.", "The magnetic order is undecided, since the lowest states are too close to rank with confidence."]}, "run_times": {"this_property": ["r²SCAN+U single point (28 atoms, 18 k-points, spin-polarised, light settings): 89 s on 16 vCPUs (Intel Xeon).", "r²SCAN+U single point with exchange couplings (28 atoms, 36 k-points, spin-polarised): 12 min on 32 vCPUs (Intel Xeon).", "UppASD, classical Heisenberg Monte Carlo temperature scan with the model's ground state (4 spins and 120 couplings per cell, supercells of some thousands of spins): 2.3 min on 16 vCPUs (AMD EPYC).", "Together these used 7.2 vCPU-hours."]}}